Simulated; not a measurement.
{"formula": "C13H20O3", "space_group": "P-1", "property": "orbital make-up of the electronic states", "method": {"name": "r²SCAN+rVV10, with Löwdin's projections of the states", "program": "our DFT code", "known_error": "In our tests on 61 crystals, our DFT code and VASP agreed within 0.05 eV on a centre and 1 point on a share nine times in ten, but another choice of orbitals often changes a share by 10 to 60% of itself, and typically moves a centre by 0.1 eV, or by 0.3 for an early metal's d and 0.7 for a metal's p."}, "notes": ["Our DFT code projects the states on free atoms' orbitals, made orthogonal by Löwdin's method, and our own script averages over energy, so counts and shares are approximate.", "A shell's centre is the mean energy of the middle 80% of its filled states, over all its element's atoms, and its marks are the means around their 10% and 90% points. Its count includes its share of the bonds, so a formally empty shell has one too.", "What a shell has below the lowest energy that is counted, as in the 2s bands of N, O and F, is left out, so its count can be short.", "Energies are from the valence-band top, and states are counted down to −12 eV. A shell may have gaps between its marks, so its centre is a mean and needn't be a level. Weight in a distant band can pull a mark far out, and the centre too.", "The shares of the highest filled and the lowest empty state are means over any states that are degenerate with them. Those within 0.3 eV can differ, since a flatter band nearby can outweigh that state.", "The rest of the states lies in shells that aren't named, such as most elements' outer s, or in no orbital, as between the atoms.", "The remaining notes are on the crystal's structure and ground state.", "In a crystal of molecules, the gap in r²SCAN+rVV10 was typically 35 to 45% narrower than by G₀W₀ in our tests."], "structure": {"cell": {"a": 5.889, "b": 9.604, "c": 10.702, "alpha": 108.33, "beta": 103.81, "gamma": 91.85}, "sites": [["C", "2i", 0.0104, 0.0633, 0.3686], ["C", "2i", 0.0424, 0.6743, 0.1201], ["C", "2i", 0.0653, 0.0964, 0.7236], ["C", "2i", 0.1044, 0.1531, 0.294], ["C", "2i", 0.136, 0.8277, 0.2218], ["C", "2i", 0.1885, 0.3125, 0.3784], ["C", "2i", 0.2273, 0.925, 0.1519], ["C", "2i", 0.2747, 0.4029, 0.3037], ["C", "2i", 0.3119, 0.0848, 0.2379], ["C", "2i", 0.3316, 0.8136, 0.3396], ["C", "2i", 0.4011, 0.1725, 0.16], ["C", "2i", 0.4335, 0.5791, 0.8318], ["C", "2i", 0.4796, 0.3336, 0.2478], ["H", "2i", 0.0342, 0.846, 0.795], ["H", "2i", 0.0349, 0.3921, 0.8311], ["H", "2i", 0.0919, 0.3199, 0.9674], ["H", "2i", 0.1298, 0.1626, 0.6697], ["H", "2i", 0.1369, 0.886, 0.5969], ["H", "2i", 0.1462, 0.0692, 0.4603], ["H", "2i", 0.1297, 0.4028, 0.2177], ["H", "2i", 0.183, 0.6185, 0.082], ["H", "2i", 0.2113, 0.1004, 0.811], ["H", "2i", 0.2578, 0.7515, 0.3934], ["H", "2i", 0.2608, 0.1666, 0.07], ["H", "2i", 0.2733, 0.5627, 0.5863], ["H", "2i", 0.2923, 0.6322, 0.8716], ["H", "2i", 0.3334, 0.5164, 0.3714], ["H", "2i", 0.3667, 0.4662, 0.7651], ["H", "2i", 0.4137, 0.9202, 0.4138], ["H", "2i", 0.454, 0.0873, 0.3263], ["H", "2i", 0.4269, 0.425, 0.0819], ["H", "2i", 0.4696, 0.7545, 0.3015], ["H", "2i", 0.4523, 0.8758, 0.877], ["O", "2i", 0.1961, 0.362, 0.4996], ["O", "2i", 0.2201, 0.8794, 0.0311], ["O", "2i", 0.3316, 0.6661, 0.6399]], "relaxed_in": "r²SCAN+rVV10", "starting_structure": "a measured one from the Crystallography Open Database"}, "values": {"filled_shells": {"C 2p": {"electrons_per_atom": 2.8, "centre_eV": -4.67, "lower_mark_eV": -8.3, "upper_mark_eV": -2.0}, "H 1s": {"electrons_per_atom": 0.7, "centre_eV": -4.76, "lower_mark_eV": -9.0, "upper_mark_eV": -2.4}, "O 2p": {"electrons_per_atom": 4.6, "centre_eV": -3.53, "lower_mark_eV": -7.4, "upper_mark_eV": -0.5}}, "shares_within_0.3_eV_of_the_valence_band_top_percent": {"O 2p": 57, "C 2p": 36, "H 1s": 4, "the rest": 3}, "shares_within_0.3_eV_of_the_conduction_band_bottom_percent": {"C 2p": 59, "O 2p": 29, "H 1s": 6, "the rest": 6}, "shares_of_the_highest_filled_state_percent": {"O 2p": 54, "C 2p": 39, "H 1s": 4, "the rest": 3}, "shares_of_the_lowest_empty_state_percent": {"C 2p": 57, "O 2p": 28, "H 1s": 8, "the rest": 7}}, "ground_state": {"method": "r²SCAN+rVV10", "program": "our DFT code", "energy_above_hull_meV_per_atom": 110, "magnetic_order": "none"}, "notes_on_the_results": {"notes": ["The remaining notes are on the crystal's structure and ground state.", "Its volume ends 8% smaller than in the measured structure from which it began. The calculation leaves out thermal and zero-point expansion."]}, "run_times": {"this_property": ["Our DFT code, r²SCAN+rVV10 single point with density of states (72 atoms, 45 k-points, 360-point k-mesh for the density of states): 2.1 min on 16 vCPUs (AMD EPYC)."]}}